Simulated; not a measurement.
{"formula": "K2HgGeSe4", "space_group": "I-42m", "property": "band gap", "method": {"name": "HSE06, without phonons or spin–orbit coupling, but for the values that name the coupling", "program": "dft", "known_error": "In our tests on 150 semiconductors to which it gave 1 to 4 eV, HSE06 missed the measured gap by 0.3 eV on average, and was up to about 1 eV too narrow in ionic ones."}, "notes": ["HSE06's band edges were sought on its k-mesh, at points where the ground state's bands lie at or near their edges, and where its own levels pointed to a narrower gap. So a place that symmetry doesn't fix is usually taken from those bands, and is only rough.", "The change that spin–orbit coupling makes to the gap is from HSE06 made self-consistent with it.", "In our tests on 16 gaps under 4 eV, HSE06 with the coupling was 0.2 eV narrower than measured on average, and it can be 1 eV narrower in an ionic crystal.", "Coordinates of k are in the reciprocal axes of the conventional cell."], "structure": {"cell": {"a": 7.938, "c": 6.873}, "sites": [["K", "4c", 0, 0.5, 0], ["Hg", "2a", 0, 0, 0], ["Ge", "2b", 0, 0, 0.5], ["Se", "8i", 0.1667, 0.1667, 0.2851]], "relaxed_in": "r²SCAN+rVV10", "starting_structure": "a calculated one, made by putting other elements into a structure from the Materials Project or the Crystallography Open Database and relaxing it with the learned potential PET-OMat"}, "values": {"band_gap_eV": 2.37, "gap_type": "indirect", "valence_top_at": "near k = (0.13, 0.13, 0.77)", "conduction_bottom_at": "zone-boundary point k = (1, 0, 0)", "least_direct_gap_eV": 2.43, "least_direct_gap_at": "zone-boundary point k = (1, 0, 0)", "band_gap_with_spin_orbit_eV": 2.25, "least_direct_gap_with_spin_orbit_eV": 2.42}, "ground_state": {"method": "r²SCAN+rVV10", "program": "dft", "energy_above_hull_meV_per_atom": 0, "band_gap_eV": 1.77, "band_gap_with_spin_orbit_eV": 1.66, "magnetic_order": "none"}, "notes_on_the_results": {"notes": ["At their nearest, the two edges' k-points lie 0.26 Å⁻¹ apart."]}, "run_times": {"this_property": ["HSE06 single point with band energies, 2 runs (8 atoms): 15 s (45 k-points, bands at 9 k-points) and 15 s (3×3×3 k-mesh, bands at 2 k-points) on 16 vCPUs (AMD EPYC).", "HSE06+SOC single point with band energies (8 atoms, 3×3×3 k-mesh, bands at 2 k-points): 4.2 min on 16 vCPUs (Intel Xeon).", "Together these used 74 vCPU-minutes."]}}